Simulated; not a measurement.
{"material": "Ti₃Ga on InAlAs₂(001)", "family": "metallic compounds on III–V and II–VI semiconductors", "design": {"semiconductor": "InAlAs2", "face": "(001)", "contact": "Ti3Ga"}, "name": "Ti₃Ga on InAlAs₂(001)", "semiconductor": "InAlAs2", "semiconductor_face": "(001)", "contact": "Ti3Ga", "contact_structure": "relaxed from COD 1523233", "contact_space_group": "P6_3/mmc", "spin": "none, so any magnetic order is left out", "terminating_element": null, "segregated_element": null, "method": "Periodic cells of alternating semiconductor and contact, each with two interfaces and its own orientation of the contact, which takes the strain. The learned potential PET-MAD chose each cell's endings and arrangement. Our DFT code then relaxed all but the semiconductor's middle in r²SCAN (PAW, 480 eV). A barrier joins r²SCAN's Fermi level to the bulk's HSE06 band edges through the electrostatic potential in that middle, with spin–orbit coupling in the valence edge. It and the interface energy are means of the cell's two interfaces. The interface energy is against the bulk semiconductor and the strained contact, whose strain energy is the learned potential's, at the chemical potentials given, and against the pure element for any added atoms. A relaxation has settled once its forces are under 0.12 eV/Å and the next step promises under 0.03 eV, or once they are under 0.35 eV/Å and two steps have gained under 0.03 eV.", "check_against_measurements": {"summary": "This method failed its comparison with measurements on such contacts. Against 47 published barriers of cleanly laid contacts on III–V crystals, nearly all pure metals and two on an antimony-covered face, it was 0.30 eV off (root mean square), and 0.19 eV too low on average. The difference between two contacts on one crystal was 0.22 eV off, which is worse than the 0.17 eV of predicting none, though the difference between two semiconductors under one metal did beat that. These compounds, the ordered alloys and interface energies are unchecked. So these values are this method's, and aren't known to be a real contact's.", "properties": {}}, "notes": ["arsenic's chemical potential is against its layers as r²SCAN relaxed them, which lie much further apart than in grey arsenic", "every interface is clean and at 0 K; the search lets the outer 3 to 4 Å of each crystal mix, which for a reactive metal can take up most or all of the contact, as that may be only 11 Å thick", "the search is short and can miss the lowest arrangement, and the barriers have no image lowering or band bending", "the k-mesh is shifted to leave out the zone's centre, so states at a band's very edge aren't sampled; a negative barrier means that the Fermi level lies in the band, and its size is rough", "VASP supplied the band edges' small steps from the k-mesh to the true extrema, and the spin–orbit shift", "InAlAs₂ is an ordered crystal, which stands for the alloy with equal parts"], "caution": "Some of these results are doubtful; see the notes after them.", "electron_barrier_eV": 0.32, "hole_barrier_eV": 1.04, "hse06_band_gap_eV": 1.36, "interface_energy_J_per_m2": -0.01, "values_are": "means over the cells", "cells_without_a_result": 0, "barrier_standard_error_eV": 0.07, "barrier_standard_error_is": "from the 0.14 eV by which such a contact's cells usually scatter", "chemical_potentials_against_the_elements_eV": {"In": -0.66, "Al": -0.66, "As": -0.33, "Ti": -0.24, "Ga": -0.72}, "cells": [{"contact_face": "(10-10)", "contact_strains_percent": [3.7, -4.9], "area_angstrom2": 103.6, "formula": "Al29As62Ga16In24Ti61", "electron_barrier_eV": 0.36, "hole_barrier_eV": 1.0, "interface_energy_J_per_m2": -0.17, "k_mesh": [4, 2, 1], "largest_force_eV_per_angstrom": 0.048, "relaxation_settled": true, "thickest_mixed_layer_angstrom": 1.9, "contact_atoms": 77, "contact_atoms_over_3.6_angstrom_from_the_semiconductors": 36, "structure_from_the_learned_potential": {"lattice_angstrom": [[4.156, 8.311, 0.0], [-8.311, 8.311, 0.0], [0.036, 2.093, 39.41]], "species": ["Ga", "Ti", "Ga", "Ga", "Ti", "Ga", "Ti", "Ti", "Ti", "Ti", "Ti", "Ti", "Ti", "Ti", "Ti", "Ti", "As", "Ti", "As", "Ti", "Ti", "Ti", "As", "As", "As", "As", "Ti", "Al", "Ti", "Al", "Al", "Al", "Al", "As", "As", "As", "As", "As", "As", "In", "In", "In", "In", "In", "In", "As", "As", "As", "As", "As", "As", "Al", "Al", "Al", "Al", "Al", "Al", "As", "As", "As", "As", "As", "As", "In", "In", "In", "In", "In", "In", "As", "As", "As", "As", "As", "As", "Al", "Al", "Al", "Al", "Al", "Al", "As", "As", "As", "As", "As", "As", "In", "In", "In", "In", "In", "In", "As", "As", "As", "As", "As", "As", "Al", "Al", "Al", "Al", "Al", "Al", "As", "As", "As", "As", "As", "As", "In", "In", "In", "In", "In", "In", "As", "As", "As", "As", "As", "As", "Al", "Al", "Al", "Al", "Al", "Al", "Ti", "Ti", "As", "Ti", "As", "As", "As", "As", "Ti", "As", "Ti", "Ti", "Ti", "As", "As", "Ti", "Ti", "Ti", "Ti", "Ti", "Ti", "Ti", "Ti", "Ti", "Ti", "Ga", "Ga", "Ga", "Ti", "Ga", "Ti", "Ti", "Ti", "Ti", "Ti", "Ga", "Ga", "Ga", "Ga", "Ti", "Ti", "Ti", "Ti", "Ti", "Ti", "Ti", "Ti", "Ti", "Ti", "Ti", "Ti", "Ti", "Ti", "Ti", "Ti", "Ga", "Ga", "Ga", "Ga", "Ti", "Ti", "Ti", "Ti"], "cartesian_positions_angstrom": [[0.695, 10.698, -16.226], [-0.936, 1.402, -16.233], [-6.609, 8.629, -16.174], [-1.436, 6.559, -16.095], [-3.954, 7.628, -16.064], [-4.616, 12.8, -16.001], [1.171, 5.573, -16.041], [-1.871, 11.805, -15.844], [-1.515, 9.191, -15.504], [-2.27, 14.369, -15.141], [1.352, 2.831, -15.107], [-4.223, 10.179, -15.113], [3.518, 7.199, -15.106], [-3.744, 4.991, -15.034], [-1.088, 3.986, -14.894], [0.922, 8.126, -14.842], [-0.942, 1.451, -13.695], [0.524, 10.692, -13.666], [-4.55, 7.006, -13.587], [2.287, 5.032, -13.556], [-2.051, 7.594, -13.533], [-6.713, 8.575, -13.51], [-2.134, 10.485, -13.479], [0.012, 5.98, -13.343], [-3.734, 14.441, -12.96], [-5.597, 10.836, -12.9], [-1.46, 12.857, -12.917], [-2.568, 4.772, -12.661], [0.218, 3.466, -12.315], [0.236, 8.436, -12.042], [-4.168, 8.906, -11.904], [3.973, 8.222, -11.61], [-4.198, 12.422, -11.406], [-2.026, 8.232, -10.697], [-1.628, 4.079, -10.522], [1.907, 4.339, -10.434], [-6.218, 8.386, -10.499], [-1.957, 12.437, -10.444], [1.959, 8.227, -10.311], [-2.061, 6.186, -8.975], [-2.054, 10.302, -8.921], [-6.244, 10.481, -8.888], [-6.217, 6.25, -8.89], [-2.096, 2.105, -8.854], [2.016, 6.208, -8.65], [-0.013, 10.381, -7.27], [-4.122, 6.229, -7.309], [-4.144, 10.38, -7.301], [-4.115, 14.549, -7.242], [0.001, 2.085, -7.267], [-0.105, 6.245, -7.2], [0.0, 12.467, -5.901], [-4.156, 8.311, -5.901], [-4.156, 12.467, -5.901], [0.0, 0.0, -5.901], [0.0, 4.156, -5.901], [0.0, 8.311, -5.901], [-2.078, 12.467, -4.554], [-6.233, 8.311, -4.554], [-6.233, 12.467, -4.554], [2.078, 8.311, -4.554], [-2.078, 4.156, -4.554], [-2.078, 8.311, -4.554], [-2.078, 10.389, -2.951], [-6.233, 6.233, -2.951], [-6.233, 10.389, -2.951], [2.078, 6.233, -2.951], [2.078, 10.389, -2.951], [-2.078, 6.233, -2.951], [0.0, 10.389, -1.348], [-4.156, 6.233, -1.348], [-4.156, 10.389, -1.348], [-4.156, 14.545, -1.348], [0.0, 2.078, -1.348], [0.0, 6.233, -1.348], [0.0, 12.467, 0.0], [-4.156, 8.311, 0.0], [-4.156, 12.467, 0.0], [0.0, 0.0, 0.0], [0.0, 4.156, 0.0], [0.0, 8.311, 0.0], [-2.078, 12.467, 1.348], [-6.233, 8.311, 1.348], [-6.233, 12.467, 1.348], [2.078, 8.311, 1.348], [-2.078, 4.156, 1.348], [-2.078, 8.311, 1.348], [-2.078, 10.389, 2.951], [-6.233, 6.233, 2.951], [-6.233, 10.389, 2.951], [2.078, 6.233, 2.951], [2.078, 10.389, 2.951], [-2.078, 6.233, 2.951], [0.0, 10.389, 4.554], [-4.156, 6.233, 4.554], [-4.156, 10.389, 4.554], [-4.156, 14.545, 4.554], [0.0, 2.078, 4.554], [0.0, 6.233, 4.554], [0.0, 12.467, 5.901], [-4.156, 8.311, 5.901], [-4.156, 12.467, 5.901], [0.0, 0.0, 5.901], [0.0, 4.156, 5.901], [0.0, 8.311, 5.901], [-2.063, 12.362, 7.232], [-6.234, 8.376, 7.279], [-6.257, 12.395, 7.283], [2.074, 8.377, 7.221], [-2.067, 4.223, 7.292], [-2.084, 8.275, 7.291], [2.154, 6.26, 8.705], [-6.09, 6.187, 8.684], [-1.999, 2.132, 8.837], [-2.129, 10.324, 8.917], [-2.11, 6.26, 8.98], [-6.316, 10.396, 9.042], [-4.05, 14.436, 10.189], [0.059, 10.316, 10.441], [0.164, 6.366, 10.536], [-4.168, 10.277, 10.625], [-0.15, 2.066, 10.71], [-4.248, 6.281, 10.6], [-7.756, 8.088, 11.575], [-4.765, 12.569, 11.603], [-0.256, 12.396, 11.64], [0.889, 4.256, 11.858], [0.396, 8.437, 12.011], [-5.217, 8.169, 12.133], [-1.261, 6.043, 12.654], [-3.794, 10.283, 13.192], [-1.734, 8.629, 13.246], [-0.927, 2.942, 13.442], [-4.77, 14.839, 13.453], [-6.547, 10.432, 13.581], [-3.129, 4.673, 13.628], [1.735, 9.141, 14.017], [-0.449, 10.863, 14.094], [-2.666, 12.2, 14.284], [-5.355, 12.593, 14.231], [-3.433, 7.206, 14.337], [0.197, 0.35, 14.407], [0.322, 5.347, 14.479], [-5.848, 7.327, 14.595], [-0.293, 7.853, 15.402], [-4.876, 5.03, 15.673], [2.379, 6.991, 15.72], [-3.428, 14.246, 15.789], [-5.296, 9.917, 15.792], [-2.527, 9.33, 15.755], [0.539, 2.923, 15.847], [-1.936, 4.194, 15.815], [2.306, 9.724, 16.549], [-2.927, 11.737, 16.834], [-0.262, 10.749, 16.76], [-2.397, 6.676, 16.814], [-5.49, 12.721, 16.899], [-4.92, 7.52, 16.957], [-7.634, 8.616, 16.951], [0.265, 5.569, 16.999], [-4.548, 14.86, 18.31], [-6.526, 10.684, 18.301], [-3.454, 4.565, 18.21], [-1.304, 8.67, 18.195], [-1.918, 13.825, 18.381], [-3.928, 9.67, 18.365], [-0.841, 3.437, 18.303], [1.254, 7.684, 18.304], [-6.281, 8.122, 19.329], [-4.147, 12.307, 19.322], [-1.09, 6.085, 19.282], [1.044, 10.262, 19.206], [-3.697, 7.057, 19.39], [-1.597, 11.203, 19.23], [1.477, 5.003, 19.311], [-0.641, 0.855, 19.253], [-4.821, 4.978, 20.903], [-2.679, 9.168, 20.873], [0.411, 2.92, 20.823], [2.486, 7.093, 20.862], [-3.176, 14.396, 20.987], [-5.231, 10.213, 20.866], [-2.148, 4.027, 20.727], [-0.051, 8.162, 20.784], [-5.001, 7.602, 21.836], [-2.959, 11.782, 21.737], [0.177, 5.575, 21.791], [2.272, 9.698, 21.749], [-2.379, 6.573, 21.913], [-0.242, 10.651, 21.743], [-5.555, 12.81, 21.854], [-7.652, 8.651, 21.856]]}, "structure_relaxed_in_r2scan": {"lattice_angstrom": [[4.156, 8.311, 0.0], [-8.311, 8.311, 0.0], [-0.017, 2.082, 39.411]], "species": ["Ga", "Ti", "Ga", "Ga", "Ti", "Ga", "Ti", "Ti", "Ti", "Ti", "Ti", "Ti", "Ti", "Ti", "Ti", "Ti", "As", "Ti", "As", "Ti", "Ti", "Ti", "As", "As", "As", "As", "Ti", "Al", "Ti", "Al", "Al", "Al", "Al", "As", "As", "As", "As", "As", "As", "In", "In", "In", "In", "In", "In", "As", "As", "As", "As", "As", "As", "Al", "Al", "Al", "Al", "Al", "Al", "As", "As", "As", "As", "As", "As", "In", "In", "In", "In", "In", "In", "As", "As", "As", "As", "As", "As", "Al", "Al", "Al", "Al", "Al", "Al", "As", "As", "As", "As", "As", "As", "In", "In", "In", "In", "In", "In", "As", "As", "As", "As", "As", "As", "Al", "Al", "Al", "Al", "Al", "Al", "As", "As", "As", "As", "As", "As", "In", "In", "In", "In", "In", "In", "As", "As", "As", "As", "As", "As", "Al", "Al", "Al", "Al", "Al", "Al", "Ti", "Ti", "As", "Ti", "As", "As", "As", "As", "Ti", "As", "Ti", "Ti", "Ti", "As", "As", "Ti", "Ti", "Ti", "Ti", "Ti", "Ti", "Ti", "Ti", "Ti", "Ti", "Ga", "Ga", "Ga", "Ti", "Ga", "Ti", "Ti", "Ti", "Ti", "Ti", "Ga", "Ga", "Ga", "Ga", "Ti", "Ti", "Ti", "Ti", "Ti", "Ti", "Ti", "Ti", "Ti", "Ti", "Ti", "Ti", "Ti", "Ti", "Ti", "Ti", "Ga", "Ga", "Ga", "Ga", "Ti", "Ti", "Ti", "Ti"], "cartesian_positions_angstrom": [[0.746, 10.686, -16.156], [-0.865, 1.402, -16.239], [-6.56, 8.646, -16.145], [-1.38, 6.546, -16.071], [-3.899, 7.623, -16.068], [-4.568, 12.821, -15.998], [1.225, 5.559, -16.062], [-1.865, 11.793, -15.864], [-1.472, 9.165, -15.48], [-2.255, 14.375, -15.157], [1.371, 2.845, -15.093], [-4.196, 10.208, -15.069], [3.526, 7.219, -15.11], [-3.722, 4.947, -15.024], [-1.11, 3.961, -14.891], [0.932, 8.101, -14.83], [-0.91, 1.444, -13.666], [0.576, 10.734, -13.574], [-4.529, 6.958, -13.59], [2.365, 5.025, -13.61], [-2.018, 7.53, -13.538], [-6.628, 8.579, -13.477], [-2.132, 10.448, -13.433], [0.065, 5.934, -13.391], [-3.726, 14.498, -12.949], [-5.604, 10.856, -12.864], [-1.546, 12.871, -12.983], [-2.537, 4.87, -12.658], [0.211, 3.485, -12.308], [0.191, 8.47, -12.01], [-4.163, 8.888, -11.952], [3.959, 8.21, -11.601], [-4.204, 12.475, -11.391], [-2.059, 8.208, -10.687], [-1.696, 4.072, -10.537], [1.902, 4.319, -10.398], [-6.229, 8.395, -10.49], [-1.957, 12.434, -10.444], [1.944, 8.225, -10.302], [-2.073, 6.161, -8.968], [-2.068, 10.301, -8.944], [-6.239, 10.477, -8.861], [-6.243, 6.24, -8.901], [-2.107, 2.102, -8.852], [2.001, 6.208, -8.646], [-0.03, 10.38, -7.266], [-4.143, 6.229, -7.3], [-4.135, 10.378, -7.282], [-4.128, 14.551, -7.231], [-0.011, 2.082, -7.253], [-0.116, 6.244, -7.184], [0.0, 12.467, -5.901], [-4.156, 8.311, -5.901], [-4.156, 12.467, -5.901], [0.0, 0.0, -5.901], [0.0, 4.156, -5.901], [0.0, 8.311, -5.901], [-2.078, 12.467, -4.554], [-6.233, 8.311, -4.554], [-6.233, 12.467, -4.554], [2.078, 8.311, -4.554], [-2.078, 4.156, -4.554], [-2.078, 8.311, -4.554], [-2.078, 10.389, -2.951], [-6.233, 6.233, -2.951], [-6.233, 10.389, -2.951], [2.078, 6.233, -2.951], [2.078, 10.389, -2.951], [-2.078, 6.233, -2.951], [0.0, 10.389, -1.348], [-4.156, 6.233, -1.348], [-4.156, 10.389, -1.348], [-4.156, 14.545, -1.348], [0.0, 2.078, -1.348], [0.0, 6.233, -1.348], [0.0, 12.467, 0.0], [-4.156, 8.311, 0.0], [-4.156, 12.467, 0.0], [0.0, 0.0, 0.0], [0.0, 4.156, 0.0], [0.0, 8.311, 0.0], [-2.078, 12.467, 1.348], [-6.233, 8.311, 1.348], [-6.233, 12.467, 1.348], [2.078, 8.311, 1.348], [-2.078, 4.156, 1.348], [-2.078, 8.311, 1.348], [-2.078, 10.389, 2.951], [-6.233, 6.233, 2.951], [-6.233, 10.389, 2.951], [2.078, 6.233, 2.951], [2.078, 10.389, 2.951], [-2.078, 6.233, 2.951], [0.0, 10.389, 4.554], [-4.156, 6.233, 4.554], [-4.156, 10.389, 4.554], [-4.156, 14.545, 4.554], [0.0, 2.078, 4.554], [0.0, 6.233, 4.554], [0.0, 12.467, 5.901], [-4.156, 8.311, 5.901], [-4.156, 12.467, 5.901], [0.0, 0.0, 5.901], [0.0, 4.156, 5.901], [0.0, 8.311, 5.901], [-2.065, 12.382, 7.215], [-6.234, 8.37, 7.253], [-6.251, 12.419, 7.269], [2.077, 8.377, 7.202], [-2.068, 4.241, 7.271], [-2.084, 8.267, 7.284], [2.149, 6.277, 8.717], [-6.137, 6.197, 8.699], [-1.991, 2.144, 8.803], [-2.077, 10.335, 8.887], [-2.145, 6.253, 9.01], [-6.284, 10.395, 9.001], [-4.08, 14.526, 10.225], [0.099, 10.342, 10.392], [0.142, 6.372, 10.519], [-4.14, 10.31, 10.532], [-0.104, 2.117, 10.639], [-4.302, 6.226, 10.584], [-7.759, 8.193, 11.619], [-4.751, 12.573, 11.561], [-0.418, 12.342, 11.692], [0.934, 4.247, 11.745], [0.37, 8.478, 11.992], [-5.187, 8.169, 12.119], [-1.197, 6.06, 12.684], [-3.739, 10.264, 13.098], [-1.725, 8.637, 13.26], [-0.806, 2.906, 13.422], [-4.683, 14.802, 13.512], [-6.511, 10.413, 13.539], [-3.101, 4.671, 13.598], [1.756, 9.127, 13.993], [-0.446, 10.869, 14.096], [-2.67, 12.13, 14.383], [-5.338, 12.582, 14.202], [-3.421, 7.195, 14.339], [0.217, 0.359, 14.408], [0.359, 5.303, 14.522], [-5.841, 7.311, 14.613], [-0.323, 7.812, 15.402], [-4.845, 5.022, 15.665], [2.412, 6.999, 15.716], [-3.414, 14.213, 15.82], [-5.291, 9.9, 15.767], [-2.549, 9.374, 15.742], [0.557, 2.913, 15.829], [-1.936, 4.23, 15.827], [2.304, 9.74, 16.535], [-2.942, 11.719, 16.933], [-0.268, 10.738, 16.77], [-2.42, 6.67, 16.803], [-5.504, 12.692, 16.882], [-4.915, 7.521, 16.992], [-7.649, 8.585, 16.939], [0.272, 5.565, 17.04], [-4.576, 14.832, 18.293], [-6.549, 10.67, 18.276], [-3.469, 4.559, 18.206], [-1.311, 8.659, 18.172], [-1.921, 13.829, 18.392], [-3.941, 9.656, 18.392], [-0.855, 3.428, 18.31], [1.254, 7.712, 18.294], [-6.295, 8.134, 19.339], [-4.146, 12.326, 19.368], [-1.112, 6.095, 19.29], [1.041, 10.288, 19.253], [-3.727, 7.041, 19.401], [-1.622, 11.189, 19.274], [1.463, 4.986, 19.333], [-0.651, 0.834, 19.265], [-4.824, 4.952, 20.936], [-2.688, 9.155, 20.889], [0.406, 2.911, 20.82], [2.477, 7.083, 20.866], [-3.187, 14.414, 20.975], [-5.247, 10.224, 20.876], [-2.14, 4.047, 20.751], [-0.052, 8.176, 20.751], [-5.016, 7.6, 21.845], [-2.959, 11.783, 21.775], [0.164, 5.572, 21.792], [2.267, 9.697, 21.754], [-2.395, 6.564, 21.939], [-0.229, 10.635, 21.782], [-5.56, 12.816, 21.896], [-7.669, 8.66, 21.873]]}}, {"contact_face": "(11-20)", "contact_strains_percent": [0.6, -5.6], "area_angstrom2": 86.3, "formula": "Al25As51Ga16In20Ti58", "electron_barrier_eV": 0.22, "hole_barrier_eV": 1.14, "interface_energy_J_per_m2": -0.19, "rough_electron_barriers_at_the_semiconductors_upper_and_lower_faces_from_the_field_in_its_middle_eV": [0.28, 0.17], "k_mesh": [4, 4, 1], "largest_force_eV_per_angstrom": 0.118, "relaxation_settled": true, "thickest_mixed_layer_angstrom": 1.8, "contact_atoms": 74, "contact_atoms_over_3.6_angstrom_from_the_semiconductors": 43, "structure_from_the_learned_potential": {"lattice_angstrom": [[4.156, 8.311, 0.0], [-8.311, 4.156, 0.0], [-4.885, -0.449, 41.603]], "species": ["Ti", "Ti", "Ti", "Ti", "Ti", "Ti", "Ti", "Ti", "Ga", "Ga", "Ga", "Ga", "Ti", "Ti", "Ti", "Ti", "Ti", "Ti", "Ti", "Ti", "Ti", "Ti", "Ti", "Ti", "As", "As", "As", "As", "As", "Al", "Al", "Al", "Ti", "Ti", "Al", "Al", "As", "As", "As", "As", "As", "In", "In", "In", "In", "In", "As", "As", "As", "As", "As", "Al", "Al", "Al", "Al", "Al", "As", "As", "As", "As", "As", "In", "In", "In", "In", "In", "As", "As", "As", "As", "As", "Al", "Al", "Al", "Al", "Al", "As", "As", "As", "As", "As", "In", "In", "In", "In", "In", "As", "As", "As", "As", "As", "Al", "Al", "Al", "Al", "Al", "As", "As", "As", "As", "As", "In", "In", "In", "In", "In", "As", "As", "As", "As", "As", "Al", "Al", "Al", "Al", "Al", "As", "As", "As", "As", "As", "As", "Ti", "Ti", "Ti", "Ti", "Ti", "Ti", "Ti", "Ti", "Ti", "Ti", "Ti", "Ga", "Ti", "Ga", "Ga", "Ga", "Ti", "Ti", "Ti", "Ti", "Ti", "Ti", "Ti", "Ti", "Ti", "Ti", "Ti", "Ti", "Ga", "Ga", "Ga", "Ga", "Ti", "Ti", "Ti", "Ti", "Ti", "Ti", "Ti", "Ti", "Ti", "Ti", "Ti", "Ti", "Ga", "Ga", "Ga", "Ga"], "cartesian_positions_angstrom": [[2.797, 7.574, -17.85], [-7.091, 4.707, -17.795], [-4.994, 8.864, -17.787], [0.713, 3.38, -17.796], [-3.412, 5.456, -17.587], [-0.852, 6.774, -17.568], [-1.405, 9.647, -17.551], [-2.935, 2.619, -17.483], [0.787, 8.57, -16.314], [-2.994, 7.828, -16.304], [-1.246, 4.338, -16.25], [-5.098, 3.704, -16.239], [1.438, 5.73, -16.218], [-5.588, 6.53, -16.196], [-0.7, 1.393, -16.11], [-3.745, 10.898, -16.086], [-3.344, 5.492, -14.812], [-0.679, 6.679, -14.806], [-1.684, 9.728, -14.784], [0.728, 3.422, -14.664], [-3.074, 2.587, -14.536], [-4.762, 8.736, -14.526], [-6.805, 4.556, -14.378], [2.387, 7.735, -14.283], [-5.388, 6.483, -13.522], [1.328, 5.55, -13.546], [-0.727, 1.747, -13.464], [-3.68, 10.702, -13.376], [0.1, 8.698, -13.283], [-1.511, 4.629, -13.039], [-2.48, 7.509, -13.016], [-4.144, 4.135, -12.458], [-1.498, 10.226, -12.021], [-2.679, 1.848, -11.784], [-4.913, 8.463, -11.773], [4.092, 8.362, -11.677], [-6.141, 4.224, -10.689], [-2.231, 4.185, -10.642], [-2.638, 8.284, -10.61], [1.438, 4.159, -10.42], [2.091, 8.24, -10.323], [-2.08, 6.252, -8.928], [-2.044, 10.471, -8.906], [-6.145, 6.351, -8.904], [2.085, 6.058, -8.788], [-1.961, 2.114, -8.773], [-4.128, 2.082, -7.286], [-4.121, 6.22, -7.273], [-4.108, 10.386, -7.277], [0.106, 2.074, -7.234], [-0.031, 6.25, -7.267], [-4.156, 4.156, -5.901], [-4.156, 8.311, -5.901], [0.0, 0.0, -5.901], [0.0, 4.156, -5.901], [0.0, 8.311, -5.901], [-6.233, 4.156, -4.554], [-6.233, 8.311, -4.554], [2.078, 8.311, -4.554], [-2.078, 4.156, -4.554], [-2.078, 8.311, -4.554], [-2.078, 10.389, -2.951], [-6.233, 6.233, -2.951], [2.078, 6.233, -2.951], [-2.078, 2.078, -2.951], [-2.078, 6.233, -2.951], [-4.156, 2.078, -1.348], [-4.156, 6.233, -1.348], [-4.156, 10.389, -1.348], [0.0, 2.078, -1.348], [0.0, 6.233, -1.348], [-4.156, 4.156, 0.0], [-4.156, 8.311, 0.0], [0.0, 0.0, 0.0], [0.0, 4.156, 0.0], [0.0, 8.311, 0.0], [-6.233, 4.156, 1.348], [-6.233, 8.311, 1.348], [2.078, 8.311, 1.348], [-2.078, 4.156, 1.348], [-2.078, 8.311, 1.348], [-2.078, 10.389, 2.951], [-6.233, 6.233, 2.951], [2.078, 6.233, 2.951], [-2.078, 2.078, 2.951], [-2.078, 6.233, 2.951], [-4.156, 2.078, 4.554], [-4.156, 6.233, 4.554], [-4.156, 10.389, 4.554], [0.0, 2.078, 4.554], [0.0, 6.233, 4.554], [-4.156, 4.156, 5.901], [-4.156, 8.311, 5.901], [0.0, 0.0, 5.901], [0.0, 4.156, 5.901], [0.0, 8.311, 5.901], [-6.227, 4.069, 7.229], [-6.25, 8.338, 7.28], [2.068, 8.346, 7.253], [-2.07, 4.186, 7.271], [-2.068, 8.278, 7.282], [-1.975, 10.336, 8.887], [-6.293, 6.166, 8.746], [-2.076, 2.118, 8.85], [2.033, 6.299, 8.873], [-2.095, 6.228, 8.921], [-4.057, 2.068, 10.594], [-4.268, 6.189, 10.405], [-4.114, 10.376, 10.41], [-0.035, 6.257, 10.591], [0.002, 2.006, 10.457], [0.271, 8.288, 11.973], [-4.955, 8.314, 11.462], [-4.466, 4.2, 11.827], [0.789, 4.107, 11.534], [-8.313, 4.069, 11.809], [-6.445, 4.113, 13.502], [-3.229, 5.049, 13.742], [-1.249, 9.176, 13.693], [2.414, 7.48, 13.53], [-4.344, 8.189, 13.842], [0.497, 3.214, 13.87], [1.834, 5.194, 14.727], [-3.438, 10.383, 14.629], [-5.559, 6.196, 14.736], [-0.292, 1.004, 14.77], [-4.337, 2.984, 14.96], [-2.236, 7.124, 15.003], [0.604, 8.385, 15.1], [-1.459, 4.149, 15.154], [-6.487, 4.062, 16.311], [-4.385, 8.257, 16.446], [2.766, 7.287, 16.361], [0.039, 6.057, 16.517], [0.671, 3.155, 16.522], [-2.064, 1.884, 16.549], [-3.812, 5.341, 16.63], [-1.737, 9.515, 16.605], [-2.141, 7.124, 17.809], [-4.232, 2.96, 17.802], [0.46, 8.422, 17.866], [-1.628, 4.273, 17.885], [-8.353, 5.02, 18.064], [-5.785, 6.335, 18.109], [-3.702, 10.517, 18.097], [-6.263, 9.219, 18.085], [-1.53, 9.408, 19.506], [-3.6, 5.254, 19.523], [-0.13, 6.121, 19.464], [-2.206, 1.973, 19.483], [2.442, 7.441, 19.445], [0.376, 3.275, 19.442], [-4.097, 8.108, 19.433], [-6.168, 3.939, 19.432], [-3.697, 10.503, 20.835], [-5.764, 6.337, 20.834], [-6.261, 9.198, 20.827], [-8.334, 5.022, 20.81], [0.474, 8.416, 21.072], [-1.596, 4.27, 21.07], [-2.095, 7.112, 21.044], [-4.177, 2.941, 21.054], [2.668, 7.327, 22.441], [0.578, 3.157, 22.388], [-4.269, 8.2, 22.408], [-6.337, 4.019, 22.388], [-1.702, 9.515, 22.463], [-3.764, 5.336, 22.447], [0.083, 6.024, 22.443], [-1.994, 1.865, 22.444]]}, "structure_relaxed_in_r2scan": {"lattice_angstrom": [[4.156, 8.311, 0.0], [-8.311, 4.156, 0.0], [-4.878, -0.436, 41.647]], "species": ["Ti", "Ti", "Ti", "Ti", "Ti", "Ti", "Ti", "Ti", "Ga", "Ga", "Ga", "Ga", "Ti", "Ti", "Ti", "Ti", "Ti", "Ti", "Ti", "Ti", "Ti", "Ti", "Ti", "Ti", "As", "As", "As", "As", "As", "Al", "Al", "Al", "Ti", "Ti", "Al", "Al", "As", "As", "As", "As", "As", "In", "In", "In", "In", "In", "As", "As", "As", "As", "As", "Al", "Al", "Al", "Al", "Al", "As", "As", "As", "As", "As", "In", "In", "In", "In", "In", "As", "As", "As", "As", "As", "Al", "Al", "Al", "Al", "Al", "As", "As", "As", "As", "As", "In", "In", "In", "In", "In", "As", "As", "As", "As", "As", "Al", "Al", "Al", "Al", "Al", "As", "As", "As", "As", "As", "In", "In", "In", "In", "In", "As", "As", "As", "As", "As", "Al", "Al", "Al", "Al", "Al", "As", "As", "As", "As", "As", "As", "Ti", "Ti", "Ti", "Ti", "Ti", "Ti", "Ti", "Ti", "Ti", "Ti", "Ti", "Ga", "Ti", "Ga", "Ga", "Ga", "Ti", "Ti", "Ti", "Ti", "Ti", "Ti", "Ti", "Ti", "Ti", "Ti", "Ti", "Ti", "Ga", "Ga", "Ga", "Ga", "Ti", "Ti", "Ti", "Ti", "Ti", "Ti", "Ti", "Ti", "Ti", "Ti", "Ti", "Ti", "Ga", "Ga", "Ga", "Ga"], "cartesian_positions_angstrom": [[2.784, 7.555, -17.858], [-7.124, 4.702, -17.83], [-5.028, 8.86, -17.83], [0.691, 3.38, -17.826], [-3.469, 5.478, -17.54], [-0.851, 6.757, -17.508], [-1.44, 9.669, -17.486], [-2.936, 2.628, -17.439], [0.797, 8.561, -16.3], [-3.035, 7.862, -16.28], [-1.256, 4.346, -16.24], [-5.14, 3.742, -16.222], [1.445, 5.652, -16.185], [-5.716, 6.571, -16.189], [-0.64, 1.376, -16.094], [-3.841, 10.898, -16.049], [-3.38, 5.497, -14.803], [-0.68, 6.713, -14.758], [-1.712, 9.804, -14.729], [0.633, 3.467, -14.562], [-3.026, 2.584, -14.556], [-4.804, 8.696, -14.452], [-6.871, 4.507, -14.312], [2.379, 7.749, -14.253], [-5.458, 6.43, -13.542], [1.293, 5.586, -13.486], [-0.752, 1.748, -13.415], [-3.715, 10.635, -13.259], [0.108, 8.752, -13.326], [-1.557, 4.652, -13.007], [-2.547, 7.575, -13.022], [-4.191, 4.145, -12.49], [-1.479, 10.209, -11.947], [-2.728, 1.9, -11.753], [-4.876, 8.408, -11.745], [4.064, 8.366, -11.641], [-6.165, 4.237, -10.696], [-2.272, 4.206, -10.622], [-2.617, 8.252, -10.59], [1.457, 4.147, -10.41], [2.023, 8.222, -10.331], [-2.07, 6.247, -8.917], [-1.996, 10.433, -8.938], [-6.136, 6.336, -8.9], [2.111, 6.052, -8.783], [-1.954, 2.114, -8.801], [-4.107, 2.085, -7.268], [-4.112, 6.22, -7.251], [-4.073, 10.39, -7.275], [0.105, 2.068, -7.23], [-0.014, 6.247, -7.253], [-4.156, 4.156, -5.901], [-4.156, 8.311, -5.901], [0.0, 0.0, -5.901], [0.0, 4.156, -5.901], [0.0, 8.311, -5.901], [-6.233, 4.156, -4.554], [-6.233, 8.311, -4.554], [2.078, 8.311, -4.554], [-2.078, 4.156, -4.554], [-2.078, 8.311, -4.554], [-2.078, 10.389, -2.951], [-6.233, 6.233, -2.951], [2.078, 6.233, -2.951], [-2.078, 2.078, -2.951], [-2.078, 6.233, -2.951], [-4.156, 2.078, -1.348], [-4.156, 6.233, -1.348], [-4.156, 10.389, -1.348], [0.0, 2.078, -1.348], [0.0, 6.233, -1.348], [-4.156, 4.156, 0.0], [-4.156, 8.311, 0.0], [0.0, 0.0, 0.0], [0.0, 4.156, 0.0], [0.0, 8.311, 0.0], [-6.233, 4.156, 1.348], [-6.233, 8.311, 1.348], [2.078, 8.311, 1.348], [-2.078, 4.156, 1.348], [-2.078, 8.311, 1.348], [-2.078, 10.389, 2.951], [-6.233, 6.233, 2.951], [2.078, 6.233, 2.951], [-2.078, 2.078, 2.951], [-2.078, 6.233, 2.951], [-4.156, 2.078, 4.554], [-4.156, 6.233, 4.554], [-4.156, 10.389, 4.554], [0.0, 2.078, 4.554], [0.0, 6.233, 4.554], [-4.156, 4.156, 5.901], [-4.156, 8.311, 5.901], [0.0, 0.0, 5.901], [0.0, 4.156, 5.901], [0.0, 8.311, 5.901], [-6.223, 4.057, 7.217], [-6.247, 8.33, 7.278], [2.066, 8.344, 7.244], [-2.07, 4.18, 7.254], [-2.068, 8.273, 7.268], [-1.966, 10.324, 8.891], [-6.284, 6.144, 8.755], [-2.084, 2.118, 8.85], [2.039, 6.3, 8.881], [-2.071, 6.219, 8.918], [-4.061, 2.047, 10.593], [-4.241, 6.135, 10.391], [-4.099, 10.368, 10.393], [-0.027, 6.267, 10.59], [-0.008, 1.99, 10.434], [0.28, 8.278, 12.032], [-4.932, 8.278, 11.427], [-4.475, 4.164, 11.868], [0.809, 4.093, 11.495], [-8.307, 4.055, 11.808], [-6.464, 4.125, 13.508], [-3.234, 5.086, 13.753], [-1.239, 9.219, 13.7], [2.412, 7.481, 13.492], [-4.355, 8.239, 13.797], [0.479, 3.239, 13.815], [1.814, 5.216, 14.688], [-3.431, 10.39, 14.636], [-5.575, 6.242, 14.676], [-0.34, 1.045, 14.695], [-4.359, 3.018, 14.91], [-2.245, 7.167, 14.959], [0.632, 8.376, 15.085], [-1.443, 4.167, 15.14], [-6.553, 4.143, 16.317], [-4.43, 8.291, 16.445], [2.809, 7.281, 16.334], [0.036, 6.069, 16.463], [0.699, 3.148, 16.5], [-2.06, 1.898, 16.495], [-3.826, 5.369, 16.574], [-1.742, 9.528, 16.581], [-2.15, 7.133, 17.753], [-4.236, 2.979, 17.723], [0.483, 8.423, 17.819], [-1.604, 4.276, 17.833], [-8.351, 5.037, 18.074], [-5.788, 6.354, 18.103], [-3.72, 10.531, 18.086], [-6.272, 9.221, 18.094], [-1.458, 9.394, 19.465], [-3.535, 5.224, 19.474], [-0.199, 6.16, 19.459], [-2.299, 2.026, 19.461], [2.418, 7.46, 19.45], [0.35, 3.29, 19.45], [-4.086, 8.109, 19.431], [-6.159, 3.945, 19.427], [-3.702, 10.514, 20.79], [-5.768, 6.351, 20.803], [-6.268, 9.203, 20.791], [-8.349, 5.039, 20.788], [0.459, 8.427, 21.112], [-1.612, 4.277, 21.117], [-2.113, 7.126, 21.1], [-4.187, 2.954, 21.107], [2.748, 7.279, 22.473], [0.671, 3.142, 22.442], [-4.407, 8.288, 22.456], [-6.447, 4.088, 22.426], [-1.739, 9.53, 22.479], [-3.8, 5.359, 22.467], [0.089, 6.023, 22.467], [-1.993, 1.863, 22.469]]}}, {"contact_face": "(10-10)", "contact_strains_percent": [3.4, -4.6], "area_angstrom2": 103.6, "formula": "Al27As60Ga16In24Ti61", "electron_barrier_eV": 0.45, "hole_barrier_eV": 0.91, "interface_energy_J_per_m2": -0.0, "k_mesh": [4, 2, 1], "largest_force_eV_per_angstrom": 0.113, "relaxation_settled": true, "thickest_mixed_layer_angstrom": 1.5, "contact_atoms": 77, "contact_atoms_over_3.6_angstrom_from_the_semiconductors": 42, "structure_from_the_learned_potential": {"lattice_angstrom": [[4.156, 4.156, 0.0], [-12.467, 12.467, 0.0], [-2.944, 6.7, 38.416]], "species": ["Ti", "Ga", "Ti", "Ti", "Ga", "Ga", "Ga", "Ti", "Ti", "Ti", "Ti", "Ti", "Ti", "Ti", "Ti", "Ti", "As", "Ti", "Ti", "Ti", "Ti", "As", "As", "As", "Al", "Al", "Ti", "As", "As", "Al", "Al", "Al", "As", "As", "As", "As", "As", "As", "In", "In", "In", "In", "In", "In", "As", "As", "As", "As", "As", "As", "Al", "Al", "Al", "Al", "Al", "Al", "As", "As", "As", "As", "As", "As", "In", "In", "In", "In", "In", "In", "As", "As", "As", "As", "As", "As", "Al", "Al", "Al", "Al", "Al", "Al", "As", "As", "As", "As", "As", "As", "In", "In", "In", "In", "In", "In", "As", "As", "As", "As", "As", "As", "Al", "Al", "Al", "Al", "Al", "Al", "As", "As", "As", "As", "As", "As", "In", "In", "In", "In", "In", "In", "As", "As", "As", "As", "As", "As", "Al", "Al", "Al", "Ti", "Al", "As", "As", "As", "As", "Ti", "Ti", "Ti", "Ti", "As", "Ti", "As", "Ti", "Ti", "Ti", "Ti", "Ti", "Ti", "Ti", "Ti", "Ti", "Ti", "Ti", "Ti", "Ti", "Ti", "Ga", "Ga", "Ga", "Ga", "Ga", "Ga", "Ga", "Ga", "Ti", "Ti", "Ti", "Ti", "Ti", "Ti", "Ti", "Ti", "Ti", "Ti", "Ti", "Ti", "Ti", "Ti", "Ti", "Ti", "Ti", "Ti", "Ti", "Ti", "Ti", "Ti", "Ti", "Ti", "Ga", "Ga", "Ga", "Ga"], "cartesian_positions_angstrom": [[-0.552, 2.36, -15.96], [1.646, 4.587, -15.873], [-6.743, 8.892, -15.871], [-9.922, 11.922, -15.928], [-4.721, 10.96, -15.79], [-1.525, 7.784, -15.659], [-7.814, 13.961, -15.739], [-3.573, 5.573, -15.365], [-4.159, 8.335, -14.992], [-6.303, 6.328, -14.914], [1.961, 2.088, -14.995], [-9.293, 9.422, -14.929], [-0.856, 4.963, -14.805], [1.183, 7.095, -14.806], [-7.244, 11.473, -14.813], [-12.367, 12.434, -14.712], [-0.4, 2.442, -13.442], [-9.56, 12.458, -13.296], [1.966, 4.703, -13.17], [-6.317, 8.81, -13.174], [-1.541, 8.239, -13.05], [-4.516, 6.53, -13.032], [-3.769, 9.876, -12.93], [-9.185, 15.022, -12.914], [-5.319, 11.752, -12.879], [-2.82, 4.673, -12.751], [-6.948, 14.05, -12.865], [-8.331, 10.268, -12.684], [-0.024, 6.27, -12.658], [-0.126, 4.068, -11.415], [-4.048, 8.196, -11.153], [-8.203, 12.21, -11.084], [-10.595, 12.383, -10.686], [2.166, 4.131, -10.564], [-6.352, 8.328, -10.487], [-5.917, 12.482, -10.455], [-1.783, 8.252, -10.393], [-2.27, 4.183, -10.372], [-10.42, 14.469, -8.987], [-2.073, 10.388, -8.887], [2.01, 6.132, -8.87], [-10.378, 10.466, -8.874], [-6.222, 10.337, -8.828], [-2.041, 6.236, -8.767], [-4.132, 10.394, -7.25], [-8.313, 10.403, -7.248], [0.019, 6.225, -7.192], [-4.168, 6.244, -7.243], [-8.344, 14.524, -7.313], [-0.002, 2.076, -7.31], [-4.156, 12.467, -5.901], [-8.311, 12.467, -5.901], [0.0, 8.311, -5.901], [-4.156, 8.311, -5.901], [0.0, 0.0, -5.901], [0.0, 4.156, -5.901], [-6.233, 12.467, -4.554], [-10.389, 12.467, -4.554], [-2.078, 8.311, -4.554], [-6.233, 8.311, -4.554], [2.078, 4.156, -4.554], [-2.078, 4.156, -4.554], [-6.233, 10.389, -2.951], [-6.233, 14.545, -2.951], [-2.078, 6.233, -2.951], [-6.233, 6.233, -2.951], [2.078, 2.078, -2.951], [2.078, 6.233, -2.951], [-4.156, 10.389, -1.348], [-8.311, 10.389, -1.348], [0.0, 6.233, -1.348], [-4.156, 6.233, -1.348], [-8.311, 14.545, -1.348], [0.0, 2.078, -1.348], [-4.156, 12.467, 0.0], [-8.311, 12.467, 0.0], [0.0, 8.311, 0.0], [-4.156, 8.311, 0.0], [0.0, 0.0, 0.0], [0.0, 4.156, 0.0], [-6.233, 12.467, 1.348], [-10.389, 12.467, 1.348], [-2.078, 8.311, 1.348], [-6.233, 8.311, 1.348], [2.078, 4.156, 1.348], [-2.078, 4.156, 1.348], [-6.233, 10.389, 2.951], [-6.233, 14.545, 2.951], [-2.078, 6.233, 2.951], [-6.233, 6.233, 2.951], [2.078, 2.078, 2.951], [2.078, 6.233, 2.951], [-4.156, 10.389, 4.554], [-8.311, 10.389, 4.554], [0.0, 6.233, 4.554], [-4.156, 6.233, 4.554], [-8.311, 14.545, 4.554], [0.0, 2.078, 4.554], [-4.156, 12.467, 5.901], [-8.311, 12.467, 5.901], [0.0, 8.311, 5.901], [-4.156, 8.311, 5.901], [0.0, 0.0, 5.901], [0.0, 4.156, 5.901], [-6.226, 12.536, 7.239], [-10.411, 12.513, 7.301], [-2.067, 8.332, 7.291], [-6.224, 8.277, 7.252], [2.073, 4.066, 7.286], [-2.087, 4.13, 7.208], [-6.082, 10.428, 8.737], [-2.104, 6.182, 8.791], [-2.01, 2.051, 8.777], [-6.357, 14.592, 8.896], [-6.262, 6.249, 8.938], [1.987, 2.052, 9.046], [-8.223, 10.347, 10.231], [0.016, 5.96, 10.385], [-4.204, 10.102, 10.56], [-4.114, 6.428, 10.555], [-8.344, 14.357, 10.642], [-0.173, 2.178, 10.611], [-3.952, 4.071, 11.18], [-7.948, 8.202, 11.339], [3.942, 4.105, 11.601], [-2.032, 6.799, 12.084], [-7.606, 11.161, 12.438], [-5.812, 7.66, 12.938], [-5.913, 12.891, 13.073], [-10.87, 13.319, 13.01], [-2.105, 4.286, 12.919], [0.278, 5.705, 12.962], [-4.833, 10.432, 13.246], [-8.301, 13.869, 13.289], [-0.214, 2.652, 13.375], [2.136, 3.996, 13.393], [-4.477, 5.459, 13.394], [-2.758, 8.698, 13.488], [-9.989, 11.21, 13.825], [-7.631, 8.894, 13.96], [-8.317, 16.506, 15.032], [-7.565, 11.401, 15.153], [-2.516, 10.531, 15.199], [-4.649, 8.344, 15.236], [1.983, 1.964, 15.264], [-1.31, 5.201, 15.193], [-3.279, 3.194, 15.146], [-5.534, 13.403, 15.604], [-1.781, 7.869, 15.765], [1.405, 4.726, 15.776], [-7.993, 13.993, 16.159], [-5.04, 10.879, 16.175], [-0.65, 2.571, 16.0], [-3.958, 5.757, 15.998], [-10.065, 11.885, 16.339], [-7.098, 8.851, 16.425], [-6.56, 12.388, 17.912], [2.885, 3.16, 17.62], [-0.238, 6.242, 17.513], [-3.39, 9.309, 17.638], [-8.586, 10.384, 17.996], [0.771, 0.992, 17.692], [-2.339, 4.133, 17.552], [-5.499, 7.222, 17.715], [-9.081, 13.064, 18.62], [0.338, 3.705, 18.341], [-2.792, 6.764, 18.318], [-5.946, 9.858, 18.66], [-7.049, 14.978, 18.636], [2.335, 5.735, 18.41], [-0.792, 8.794, 18.393], [-3.992, 11.864, 18.658], [-7.546, 11.409, 20.416], [1.768, 2.088, 20.183], [-1.313, 5.12, 20.032], [-4.443, 8.223, 20.105], [-5.554, 13.398, 20.48], [3.778, 4.063, 20.168], [0.67, 7.158, 20.097], [-2.427, 10.234, 20.205], [-10.223, 11.966, 21.083], [-0.847, 2.564, 21.021], [-3.866, 5.633, 21.009], [-7.036, 8.754, 21.147], [-8.104, 13.954, 21.122], [1.235, 4.657, 20.941], [-1.866, 7.679, 20.879], [-4.982, 10.832, 21.165]]}, "structure_relaxed_in_r2scan": {"lattice_angstrom": [[4.156, 4.156, 0.0], [-12.467, 12.467, 0.0], [-2.923, 6.67, 38.408]], "species": ["Ti", "Ga", "Ti", "Ti", "Ga", "Ga", "Ga", "Ti", "Ti", "Ti", "Ti", "Ti", "Ti", "Ti", "Ti", "Ti", "As", "Ti", "Ti", "Ti", "Ti", "As", "As", "As", "Al", "Al", "Ti", "As", "As", "Al", "Al", "Al", "As", "As", "As", "As", "As", "As", "In", "In", "In", "In", "In", "In", "As", "As", "As", "As", "As", "As", "Al", "Al", "Al", "Al", "Al", "Al", "As", "As", "As", "As", "As", "As", "In", "In", "In", "In", "In", "In", "As", "As", "As", "As", "As", "As", "Al", "Al", "Al", "Al", "Al", "Al", "As", "As", "As", "As", "As", "As", "In", "In", "In", "In", "In", "In", "As", "As", "As", "As", "As", "As", "Al", "Al", "Al", "Al", "Al", "Al", "As", "As", "As", "As", "As", "As", "In", "In", "In", "In", "In", "In", "As", "As", "As", "As", "As", "As", "Al", "Al", "Al", "Ti", "Al", "As", "As", "As", "As", "Ti", "Ti", "Ti", "Ti", "As", "Ti", "As", "Ti", "Ti", "Ti", "Ti", "Ti", "Ti", "Ti", "Ti", "Ti", "Ti", "Ti", "Ti", "Ti", "Ti", "Ga", "Ga", "Ga", "Ga", "Ga", "Ga", "Ga", "Ga", "Ti", "Ti", "Ti", "Ti", "Ti", "Ti", "Ti", "Ti", "Ti", "Ti", "Ti", "Ti", "Ti", "Ti", "Ti", "Ti", "Ti", "Ti", "Ti", "Ti", "Ti", "Ti", "Ti", "Ti", "Ga", "Ga", "Ga", "Ga"], "cartesian_positions_angstrom": [[-0.594, 2.346, -15.961], [1.643, 4.606, -15.87], [-6.719, 8.912, -15.871], [-9.946, 11.932, -15.896], [-4.753, 10.939, -15.749], [-1.505, 7.788, -15.661], [-7.831, 13.992, -15.724], [-3.6, 5.568, -15.378], [-4.126, 8.334, -14.974], [-6.287, 6.364, -14.902], [1.965, 2.132, -15.04], [-9.325, 9.398, -14.97], [-0.83, 4.939, -14.855], [1.153, 7.114, -14.764], [-7.289, 11.493, -14.857], [-12.373, 12.43, -14.688], [-0.442, 2.469, -13.404], [-9.73, 12.49, -13.261], [1.995, 4.722, -13.158], [-6.281, 8.921, -13.209], [-1.455, 8.316, -13.078], [-4.486, 6.556, -13.021], [-3.749, 9.947, -12.911], [-9.222, 15.009, -12.888], [-5.419, 11.756, -12.86], [-2.71, 4.751, -12.745], [-6.909, 14.221, -12.884], [-8.368, 10.283, -12.738], [-0.116, 6.212, -12.642], [-0.083, 4.097, -11.337], [-4.007, 8.242, -11.16], [-8.182, 12.205, -11.169], [-10.578, 12.362, -10.656], [2.217, 4.123, -10.526], [-6.319, 8.348, -10.485], [-5.939, 12.466, -10.434], [-1.737, 8.24, -10.38], [-2.259, 4.146, -10.352], [-10.425, 14.46, -8.982], [-2.075, 10.39, -8.911], [1.997, 6.12, -8.846], [-10.393, 10.447, -8.856], [-6.218, 10.332, -8.813], [-2.052, 6.219, -8.776], [-4.125, 10.395, -7.243], [-8.319, 10.4, -7.24], [-0.001, 6.224, -7.18], [-4.179, 6.244, -7.241], [-8.356, 14.526, -7.296], [-0.006, 2.074, -7.295], [-4.156, 12.467, -5.901], [-8.311, 12.467, -5.901], [0.0, 8.311, -5.901], [-4.156, 8.311, -5.901], [0.0, 0.0, -5.901], [0.0, 4.156, -5.901], [-6.233, 12.467, -4.554], [-10.389, 12.467, -4.554], [-2.078, 8.311, -4.554], [-6.233, 8.311, -4.554], [2.078, 4.156, -4.554], [-2.078, 4.156, -4.554], [-6.233, 10.389, -2.951], [-6.233, 14.545, -2.951], [-2.078, 6.233, -2.951], [-6.233, 6.233, -2.951], [2.078, 2.078, -2.951], [2.078, 6.233, -2.951], [-4.156, 10.389, -1.348], [-8.311, 10.389, -1.348], [0.0, 6.233, -1.348], [-4.156, 6.233, -1.348], [-8.311, 14.545, -1.348], [0.0, 2.078, -1.348], [-4.156, 12.467, 0.0], [-8.311, 12.467, 0.0], [0.0, 8.311, 0.0], [-4.156, 8.311, 0.0], [0.0, 0.0, 0.0], [0.0, 4.156, 0.0], [-6.233, 12.467, 1.348], [-10.389, 12.467, 1.348], [-2.078, 8.311, 1.348], [-6.233, 8.311, 1.348], [2.078, 4.156, 1.348], [-2.078, 4.156, 1.348], [-6.233, 10.389, 2.951], [-6.233, 14.545, 2.951], [-2.078, 6.233, 2.951], [-6.233, 6.233, 2.951], [2.078, 2.078, 2.951], [2.078, 6.233, 2.951], [-4.156, 10.389, 4.554], [-8.311, 10.389, 4.554], [0.0, 6.233, 4.554], [-4.156, 6.233, 4.554], [-8.311, 14.545, 4.554], [0.0, 2.078, 4.554], [-4.156, 12.467, 5.901], [-8.311, 12.467, 5.901], [0.0, 8.311, 5.901], [-4.156, 8.311, 5.901], [0.0, 0.0, 5.901], [0.0, 4.156, 5.901], [-6.229, 12.559, 7.219], [-10.411, 12.556, 7.278], [-2.071, 8.335, 7.27], [-6.222, 8.28, 7.242], [2.073, 4.095, 7.284], [-2.086, 4.158, 7.212], [-6.112, 10.445, 8.719], [-2.065, 6.213, 8.814], [-2.026, 2.081, 8.8], [-6.39, 14.632, 8.86], [-6.294, 6.238, 8.927], [1.984, 2.079, 9.064], [-8.261, 10.427, 10.18], [0.035, 5.811, 10.42], [-4.232, 10.198, 10.536], [-4.159, 6.3, 10.545], [-8.328, 14.349, 10.633], [-0.169, 2.151, 10.617], [-3.909, 3.958, 11.121], [-7.98, 8.309, 11.312], [4.003, 4.087, 11.673], [-2.065, 6.745, 11.967], [-7.498, 11.153, 12.372], [-5.94, 7.341, 12.941], [-5.841, 12.903, 13.097], [-10.815, 13.433, 12.991], [-2.13, 4.249, 12.901], [0.173, 5.914, 13.088], [-4.774, 10.472, 13.255], [-8.254, 13.884, 13.303], [-0.174, 2.748, 13.387], [2.123, 4.176, 13.389], [-4.512, 5.181, 13.449], [-2.858, 8.594, 13.454], [-9.942, 11.267, 13.772], [-7.443, 8.935, 13.926], [-8.251, 16.456, 14.901], [-7.551, 11.422, 15.11], [-2.528, 10.432, 15.271], [-4.681, 8.256, 15.19], [2.005, 1.966, 15.283], [-1.363, 5.113, 15.215], [-3.216, 3.173, 15.215], [-5.462, 13.428, 15.605], [-1.797, 7.788, 15.736], [1.414, 4.65, 15.811], [-7.974, 13.994, 16.169], [-5.071, 10.803, 16.131], [-0.614, 2.526, 16.01], [-3.978, 5.706, 16.016], [-10.027, 11.88, 16.308], [-7.098, 8.817, 16.409], [-6.55, 12.365, 17.867], [2.911, 3.139, 17.628], [-0.24, 6.198, 17.528], [-3.41, 9.252, 17.629], [-8.539, 10.405, 17.996], [0.764, 0.932, 17.69], [-2.311, 4.087, 17.613], [-5.492, 7.19, 17.752], [-9.076, 13.068, 18.632], [0.366, 3.632, 18.365], [-2.818, 6.692, 18.34], [-5.966, 9.831, 18.67], [-6.988, 14.947, 18.629], [2.338, 5.704, 18.441], [-0.825, 8.749, 18.376], [-3.998, 11.816, 18.611], [-7.516, 11.422, 20.399], [1.766, 2.069, 20.234], [-1.265, 5.118, 20.038], [-4.401, 8.245, 20.078], [-5.504, 13.392, 20.461], [3.794, 4.044, 20.156], [0.676, 7.176, 20.117], [-2.407, 10.229, 20.233], [-10.209, 11.963, 21.091], [-0.86, 2.535, 21.02], [-3.792, 5.666, 20.977], [-6.996, 8.771, 21.108], [-8.071, 13.94, 21.126], [1.256, 4.65, 20.962], [-1.857, 7.671, 20.885], [-4.964, 10.815, 21.151]]}}, {"contact_face": "(0001)", "contact_strains_percent": [3.4, -0.5], "area_angstrom2": 86.3, "formula": "Al25As50Ga18In20Ti57", "electron_barrier_eV": 0.25, "hole_barrier_eV": 1.11, "interface_energy_J_per_m2": 0.31, "rough_electron_barriers_at_the_semiconductors_upper_and_lower_faces_from_the_field_in_its_middle_eV": [0.12, 0.38], "k_mesh": [6, 2, 1], "largest_force_eV_per_angstrom": 0.033, "relaxation_settled": true, "thickest_mixed_layer_angstrom": 0.6, "contact_atoms": 75, "contact_atoms_over_3.6_angstrom_from_the_semiconductors": 49, "structure_from_the_learned_potential": {"lattice_angstrom": [[4.156, 4.156, 0.0], [-12.467, 8.311, 0.0], [6.273, -2.105, 41.804]], "species": ["Ti", "Ti", "Ti", "Ti", "Ga", "Ga", "Ti", "Ti", "Ti", "Ti", "Ga", "Ti", "Ga", "Ga", "Ti", "Ga", "Ti", "Ti", "Ti", "Ti", "Ti", "Ti", "Ti", "Ti", "As", "As", "As", "As", "As", "Ti", "Al", "Al", "Al", "Al", "Al", "As", "As", "As", "As", "As", "In", "In", "In", "In", "In", "As", "As", "As", "As", "As", "Al", "Al", "Al", "Al", "Al", "As", "As", "As", "As", "As", "In", "In", "In", "In", "In", "As", "As", "As", "As", "As", "Al", "Al", "Al", "Al", "Al", "As", "As", "As", "As", "As", "In", "In", "In", "In", "In", "As", "As", "As", "As", "As", "Al", "Al", "Al", "Al", "Al", "As", "As", "As", "As", "As", "In", "In", "In", "In", "In", "As", "As", "As", "As", "As", "Al", "Al", "Al", "Al", "Ti", "Al", "Ti", "As", "As", "As", "As", "As", "Ti", "Ti", "Ti", "Ti", "Ti", "Ti", "Ti", "Ti", "Ga", "Ga", "Ti", "Ga", "Ga", "Ti", "Ti", "Ti", "Ti", "Ti", "Ga", "Ga", "Ti", "Ti", "Ti", "Ti", "Ti", "Ti", "Ti", "Ga", "Ga", "Ga", "Ti", "Ti", "Ti", "Ti", "Ti", "Ti", "Ga", "Ga", "Ga", "Ti", "Ti", "Ti", "Ti", "Ti", "Ti", "Ti", "Ti", "Ti"], "cartesian_positions_angstrom": [[-3.806, 4.02, -17.625], [-1.797, 6.021, -17.611], [-1.062, 3.262, -17.537], [-6.594, 4.697, -17.48], [-4.544, 6.816, -17.488], [0.952, 5.398, -17.464], [-8.071, 10.224, -17.351], [-5.148, 9.561, -17.385], [-0.433, 0.466, -17.36], [1.67, 2.621, -17.356], [-10.107, 8.152, -17.312], [-7.288, 7.474, -17.342], [-2.247, 4.48, -15.527], [-7.598, 5.818, -15.26], [-0.267, 6.715, -15.289], [3.114, 3.177, -15.201], [-4.924, 5.202, -15.259], [-2.92, 7.208, -15.237], [-11.301, 9.347, -15.093], [-1.747, 1.81, -15.12], [-6.463, 10.65, -15.06], [0.382, 3.951, -15.02], [-5.536, 7.884, -15.007], [-8.527, 8.556, -14.947], [-8.886, 6.389, -13.186], [-8.225, 10.433, -13.152], [-0.103, 2.142, -13.101], [-4.188, 6.363, -13.11], [0.589, 5.909, -13.084], [-2.593, 4.189, -13.036], [-5.456, 3.74, -12.974], [-12.444, 8.348, -11.777], [-8.45, 8.378, -11.757], [-4.372, 8.442, -11.782], [0.192, 4.046, -11.557], [-2.19, 8.322, -10.662], [-2.039, 4.184, -10.531], [-6.396, 8.337, -10.442], [-10.438, 8.339, -10.376], [2.238, 4.118, -10.304], [-2.094, 6.285, -8.957], [-6.207, 6.198, -8.934], [-2.081, 2.144, -8.855], [-6.24, 10.382, -8.814], [-10.374, 10.366, -8.728], [-8.276, 6.218, -7.284], [-0.031, 6.251, -7.295], [-4.148, 6.231, -7.303], [-8.282, 10.384, -7.2], [-0.024, 2.088, -7.227], [-8.311, 8.311, -5.901], [-4.156, 4.156, -5.901], [-4.156, 8.311, -5.901], [0.0, 0.0, -5.901], [0.0, 4.156, -5.901], [-10.389, 8.311, -4.554], [-6.233, 4.156, -4.554], [-6.233, 8.311, -4.554], [2.078, 4.156, -4.554], [-2.078, 4.156, -4.554], [-6.233, 10.389, -2.951], [-2.078, 6.233, -2.951], [-6.233, 6.233, -2.951], [-10.389, 10.389, -2.951], [-2.078, 2.078, -2.951], [-8.311, 6.233, -1.348], [0.0, 6.233, -1.348], [-4.156, 6.233, -1.348], [-8.311, 10.389, -1.348], [0.0, 2.078, -1.348], [-8.311, 8.311, 0.0], [-4.156, 4.156, 0.0], [-4.156, 8.311, 0.0], [0.0, 0.0, 0.0], [0.0, 4.156, 0.0], [-10.389, 8.311, 1.348], [-6.233, 4.156, 1.348], [-6.233, 8.311, 1.348], [2.078, 4.156, 1.348], [-2.078, 4.156, 1.348], [-6.233, 10.389, 2.951], [-2.078, 6.233, 2.951], [-6.233, 6.233, 2.951], [-10.389, 10.389, 2.951], [-2.078, 2.078, 2.951], [-8.311, 6.233, 4.554], [0.0, 6.233, 4.554], [-4.156, 6.233, 4.554], [-8.311, 10.389, 4.554], [0.0, 2.078, 4.554], [-8.311, 8.311, 5.901], [-4.156, 4.156, 5.901], [-4.156, 8.311, 5.901], [0.0, 0.0, 5.901], [0.0, 4.156, 5.901], [-10.407, 8.348, 7.225], [-6.203, 4.115, 7.304], [-6.225, 8.288, 7.216], [2.051, 4.154, 7.296], [-2.071, 4.176, 7.326], [-6.269, 10.396, 8.718], [-6.154, 6.24, 8.83], [2.068, 2.065, 8.864], [-2.151, 2.082, 8.889], [-2.025, 6.227, 8.988], [-8.341, 6.379, 10.27], [-8.273, 10.298, 10.4], [-4.14, 6.248, 10.526], [-0.063, 1.866, 10.516], [0.076, 6.007, 10.784], [-4.272, 8.496, 11.519], [-8.225, 8.277, 11.785], [-8.105, 12.253, 11.811], [0.076, 3.81, 12.014], [-1.986, 1.821, 12.608], [-0.516, 7.141, 12.992], [-4.328, 5.906, 13.076], [-2.128, 4.342, 13.057], [-6.132, 8.169, 13.114], [-6.653, 4.756, 13.13], [-10.244, 8.368, 13.18], [2.297, 3.485, 13.191], [-0.418, 2.732, 14.913], [-8.059, 12.307, 14.917], [-4.392, 8.692, 15.104], [-7.257, 9.475, 15.097], [-10.069, 10.138, 15.086], [-6.506, 6.562, 15.169], [-1.061, 5.418, 15.176], [-3.116, 3.334, 15.18], [1.712, 4.898, 15.24], [-9.277, 7.254, 15.234], [-5.796, 3.896, 15.338], [-3.829, 6.042, 15.551], [-8.456, 10.691, 17.317], [-0.834, 1.032, 17.348], [1.257, 3.185, 17.344], [-7.841, 7.899, 17.379], [-5.689, 9.995, 17.393], [-10.546, 8.574, 17.365], [-1.502, 3.775, 17.441], [-7.078, 5.112, 17.507], [0.53, 5.885, 17.476], [-5.042, 7.246, 17.572], [-2.295, 6.507, 17.615], [-4.296, 4.497, 17.632], [-1.048, 5.31, 19.799], [-7.998, 12.213, 19.666], [-6.633, 6.675, 19.807], [-3.849, 6.069, 19.87], [1.736, 4.699, 19.702], [-9.386, 7.444, 19.698], [-3.037, 3.316, 19.801], [-10.004, 10.228, 19.663], [-4.464, 8.833, 19.813], [-0.321, 2.603, 19.718], [-7.296, 9.497, 19.689], [-5.899, 3.97, 19.868], [-1.505, 3.784, 22.086], [-8.44, 10.674, 21.946], [-7.079, 5.127, 22.125], [-4.295, 4.51, 22.144], [1.271, 3.163, 21.987], [-5.676, 10.06, 22.024], [-2.306, 6.509, 22.144], [-0.89, 1.004, 21.993], [-7.835, 7.886, 22.023], [-5.019, 7.221, 22.137], [0.551, 5.876, 22.061], [-10.533, 8.622, 21.955]]}, "structure_relaxed_in_r2scan": {"lattice_angstrom": [[4.156, 4.156, 0.0], [-12.467, 8.311, 0.0], [6.291, -2.096, 41.753]], "species": ["Ti", "Ti", "Ti", "Ti", "Ga", "Ga", "Ti", "Ti", "Ti", "Ti", "Ga", "Ti", "Ga", "Ga", "Ti", "Ga", "Ti", "Ti", "Ti", "Ti", "Ti", "Ti", "Ti", "Ti", "As", "As", "As", "As", "As", "Ti", "Al", "Al", "Al", "Al", "Al", "As", "As", "As", "As", "As", "In", "In", "In", "In", "In", "As", "As", "As", "As", "As", "Al", "Al", "Al", "Al", "Al", "As", "As", "As", "As", "As", "In", "In", "In", "In", "In", "As", "As", "As", "As", "As", "Al", "Al", "Al", "Al", "Al", "As", "As", "As", "As", "As", "In", "In", "In", "In", "In", "As", "As", "As", "As", "As", "Al", "Al", "Al", "Al", "Al", "As", "As", "As", "As", "As", "In", "In", "In", "In", "In", "As", "As", "As", "As", "As", "Al", "Al", "Al", "Al", "Ti", "Al", "Ti", "As", "As", "As", "As", "As", "Ti", "Ti", "Ti", "Ti", "Ti", "Ti", "Ti", "Ti", "Ga", "Ga", "Ti", "Ga", "Ga", "Ti", "Ti", "Ti", "Ti", "Ti", "Ga", "Ga", "Ti", "Ti", "Ti", "Ti", "Ti", "Ti", "Ti", "Ga", "Ga", "Ga", "Ti", "Ti", "Ti", "Ti", "Ti", "Ti", "Ga", "Ga", "Ga", "Ti", "Ti", "Ti", "Ti", "Ti", "Ti", "Ti", "Ti", "Ti"], "cartesian_positions_angstrom": [[-3.796, 4.013, -17.612], [-1.8, 6.04, -17.599], [-1.05, 3.277, -17.53], [-6.596, 4.66, -17.455], [-4.559, 6.792, -17.491], [0.967, 5.394, -17.464], [-8.063, 10.207, -17.326], [-5.17, 9.52, -17.351], [-0.413, 0.494, -17.322], [1.681, 2.626, -17.338], [-10.105, 8.151, -17.307], [-7.279, 7.448, -17.34], [-2.263, 4.502, -15.507], [-7.641, 5.807, -15.236], [-0.293, 6.707, -15.328], [3.159, 3.169, -15.198], [-4.91, 5.196, -15.256], [-2.958, 7.169, -15.236], [-11.272, 9.379, -15.025], [-1.778, 1.823, -15.109], [-6.464, 10.679, -15.047], [0.391, 3.947, -15.062], [-5.572, 7.863, -15.026], [-8.539, 8.552, -14.986], [-8.901, 6.389, -13.153], [-8.294, 10.413, -13.143], [-0.124, 2.164, -13.057], [-4.215, 6.348, -13.089], [0.585, 5.872, -13.097], [-2.59, 4.092, -13.05], [-5.491, 3.711, -12.988], [-12.452, 8.338, -11.774], [-8.448, 8.373, -11.756], [-4.383, 8.416, -11.779], [0.189, 4.051, -11.524], [-2.203, 8.331, -10.656], [-2.037, 4.196, -10.503], [-6.397, 8.343, -10.42], [-10.443, 8.339, -10.37], [2.241, 4.122, -10.278], [-2.095, 6.294, -8.961], [-6.202, 6.197, -8.936], [-2.076, 2.158, -8.854], [-6.237, 10.391, -8.809], [-10.375, 10.361, -8.725], [-8.271, 6.22, -7.271], [-0.032, 6.255, -7.282], [-4.145, 6.232, -7.287], [-8.283, 10.384, -7.189], [-0.026, 2.086, -7.213], [-8.311, 8.311, -5.901], [-4.156, 4.156, -5.901], [-4.156, 8.311, -5.901], [0.0, 0.0, -5.901], [0.0, 4.156, -5.901], [-10.389, 8.311, -4.554], [-6.233, 4.156, -4.554], [-6.233, 8.311, -4.554], [2.078, 4.156, -4.554], [-2.078, 4.156, -4.554], [-6.233, 10.389, -2.951], [-2.078, 6.233, -2.951], [-6.233, 6.233, -2.951], [-10.389, 10.389, -2.951], [-2.078, 2.078, -2.951], [-8.311, 6.233, -1.348], [0.0, 6.233, -1.348], [-4.156, 6.233, -1.348], [-8.311, 10.389, -1.348], [0.0, 2.078, -1.348], [-8.311, 8.311, 0.0], [-4.156, 4.156, 0.0], [-4.156, 8.311, 0.0], [0.0, 0.0, 0.0], [0.0, 4.156, 0.0], [-10.389, 8.311, 1.348], [-6.233, 4.156, 1.348], [-6.233, 8.311, 1.348], [2.078, 4.156, 1.348], [-2.078, 4.156, 1.348], [-6.233, 10.389, 2.951], [-2.078, 6.233, 2.951], [-6.233, 6.233, 2.951], [-10.389, 10.389, 2.951], [-2.078, 2.078, 2.951], [-8.311, 6.233, 4.554], [0.0, 6.233, 4.554], [-4.156, 6.233, 4.554], [-8.311, 10.389, 4.554], [0.0, 2.078, 4.554], [-8.311, 8.311, 5.901], [-4.156, 4.156, 5.901], [-4.156, 8.311, 5.901], [0.0, 0.0, 5.901], [0.0, 4.156, 5.901], [-10.406, 8.354, 7.218], [-6.205, 4.126, 7.285], [-6.23, 8.305, 7.212], [2.052, 4.157, 7.27], [-2.078, 4.181, 7.302], [-6.308, 10.41, 8.748], [-6.147, 6.249, 8.835], [2.085, 2.077, 8.872], [-2.169, 2.081, 8.884], [-2.03, 6.234, 8.983], [-8.345, 6.399, 10.241], [-8.299, 10.357, 10.454], [-4.132, 6.269, 10.518], [-0.07, 1.848, 10.457], [0.042, 6.007, 10.74], [-4.275, 8.524, 11.511], [-8.254, 8.291, 11.784], [-8.174, 12.325, 11.924], [0.015, 3.803, 11.926], [-1.974, 1.727, 12.657], [-0.505, 7.126, 12.983], [-4.357, 5.881, 13.077], [-2.112, 4.287, 13.055], [-6.134, 8.177, 13.063], [-6.67, 4.777, 13.134], [-10.245, 8.218, 13.208], [2.165, 3.396, 13.192], [-0.382, 2.72, 14.864], [-8.093, 12.317, 14.922], [-4.364, 8.699, 15.109], [-7.224, 9.549, 15.007], [-10.044, 10.13, 15.104], [-6.457, 6.546, 15.144], [-1.072, 5.382, 15.178], [-3.097, 3.341, 15.193], [1.707, 4.872, 15.232], [-9.24, 7.307, 15.259], [-5.786, 3.884, 15.364], [-3.787, 6.04, 15.522], [-8.427, 10.697, 17.314], [-0.824, 1.049, 17.347], [1.243, 3.174, 17.322], [-7.782, 7.942, 17.344], [-5.657, 10.003, 17.376], [-10.55, 8.567, 17.366], [-1.494, 3.762, 17.453], [-7.054, 5.137, 17.5], [0.508, 5.881, 17.457], [-4.977, 7.271, 17.563], [-2.244, 6.492, 17.595], [-4.272, 4.516, 17.619], [-1.029, 5.306, 19.787], [-7.965, 12.228, 19.642], [-6.596, 6.692, 19.774], [-3.825, 6.074, 19.854], [1.74, 4.695, 19.677], [-9.343, 7.449, 19.669], [-3.04, 3.302, 19.781], [-9.978, 10.236, 19.643], [-4.446, 8.841, 19.791], [-0.307, 2.597, 19.686], [-7.265, 9.514, 19.658], [-5.884, 3.976, 19.85], [-1.496, 3.764, 22.063], [-8.414, 10.679, 21.914], [-7.052, 5.146, 22.104], [-4.28, 4.516, 22.123], [1.263, 3.149, 21.962], [-5.65, 10.058, 21.992], [-2.277, 6.527, 22.115], [-0.884, 1.009, 21.967], [-7.801, 7.901, 21.994], [-4.989, 7.229, 22.12], [0.558, 5.867, 22.034], [-10.5, 8.618, 21.916]]}}], "notes_on_the_results": {"notes": ["in cells 1, 2, 3 and 4 the two interfaces together are rich in the semiconductor's anions, as the search could choose among a face's endings and add atoms; a real contact with fewer to draw on could have another barrier", "the chemical potentials given are in the middle of the range that the two crystals allow; the search could add or remove atoms at those, as if from a reservoir, and the interface energy includes what that gained; had the two crystals been their only source, with pure elements left over, the same cells would give about 0.6 J/m², or less if those elements reacted in turn", "in 2 of its 4 cells the two crystals have mixed, so the interface isn't abrupt: the barrier there is that of the mixed layer found, and not of the contact's own crystal and face, and the interface energy includes the heat of that reaction, as far as this thin cell and short search let it go"]}, "run_times": ["structure search with the learned potential PET-MAD, 4 runs (170 to 192 atoms): 620 to 1,404 s each on 16 vCPUs (AMD EPYC).", "r²SCAN relaxation in our DFT code, 2 runs (188 to 192 atoms): 293 to 827 s each on 60 vCPUs (AMD EPYC).", "r²SCAN single point in our DFT code (192 atoms): 326 s on 60 vCPUs (AMD EPYC).", "r²SCAN relaxation in our DFT code, 2 runs (170 atoms): 364 to 392 s each on 16 vCPUs (AMD EPYC, Intel Xeon).", "r²SCAN single point in our DFT code, 3 runs (170 to 188 atoms): 138 to 174 s each on 60 vCPUs (AMD EPYC)."]}